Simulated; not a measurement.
{"formula": "SrMoO3", "space_group": "P4/mmm", "property": "band gap", "method": {"name": "HSE06, without phonons or spin–orbit coupling", "program": "dft", "known_error": "In our tests HSE06 left no gap in two magnets that are measured to have one of about 1 eV or more."}, "notes": ["The calculation keeps the crystal's symmetry, so it could miss a gap that needs orbitals or charges to order, or atoms to pair.", "Spin–orbit coupling, which is left out, can open a gap in a partly filled 4d or 5d shell.", "An atomic sphere holds only a third to three quarters of a 4d or 5d ion's spin.", "The remaining notes are on the crystal's structure and ground state.", "r²SCAN+U can choose the wrong magnetic order, or give one to a crystal that really has none.", "With a U, an order of the d orbitals can distort a crystal far more than it really does."], "caution": "Some of these results are doubtful; see the notes after them.", "values": {"band_gap_eV": 0.0, "sizes_of_the_largest_moments_within_atomic_spheres_μB": {"Mo": 0.97}}, "structure": {"cell": {"a": 4.063, "c": 3.905}, "sites": [["Sr", "1a", 0, 0, 0], ["Mo", "1d", 0.5, 0.5, 0.5], ["O", "1c", 0.5, 0.5, 0], ["O", "2e", 0, 0.5, 0.5]], "relaxed_in": "r²SCAN+U (U = 2.7 eV on Mo)", "starting_structure": "a calculated one from the Materials Project"}, "ground_state": {"method": "r²SCAN+U", "program": "dft", "energy_above_hull_meV_per_atom": 30, "band_gap_eV": 0.0, "magnetic_order": "antiferromagnetic"}, "notes_on_the_results": {"notes": ["HSE06's state is the lower of two that were found with the d or f orbitals filled differently, by 3 meV per atom.", "The remaining notes are on the crystal's structure and ground state.", "The crystal's relaxation began in space group Pm-3m with 5 atoms in the primitive cell, and didn't keep that symmetry.", "The crystal lies 30 meV per atom above another structure of this formula, one from the Materials Project in space group P-1.", "The crystal comes out as a metal with its U, which suits insulators: a U favours moments, and an order of charges or orbitals that would open a gap can be missed."]}, "run_times": {"this_property": ["HSE06 single point with band energies, 2 runs (10 atoms, 175 k-points, bands at 6 k-points, spin-polarised): 2.8 to 6.9 min each on 16 vCPUs.", "PBEsol+U single point, 6 runs (10 atoms, 36 k-points, spin-polarised): 5 to 8 s each on 4 vCPUs (Intel Xeon), summing to 40 s.", "PBEsol+U search for the lowest filling of the orbitals (10 atoms, 36 k-points, spin-polarised, light settings): 21 s on 4 vCPUs (Intel Xeon).", "Together these used 2.6 vCPU-hours."]}}